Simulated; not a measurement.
{"formula": "SrAu2Br8", "space_group": "I422", "property": "relaxed structure and formation energy", "method": {"name": "r²SCAN+rVV10", "program": "dft"}, "notes": ["A learned potential took the relaxation's first steps, and DFT finished it. No distortion of lower symmetry was looked for, except any that an order of spins or orbitals brings, so the crystal may be unstable against one.", "The values with spin–orbit coupling rest on a further run, with no atom moved. All the others leave it out.", "The hull is built from a list of measured and predicted phases of these elements, in the same method. Most of those were relaxed by a learned potential and then loosely by DFT, which in a few left the potential's cell as it was.", "In our tests the cohesive energies of 22 transition metals missed by 0.4 eV per atom on average, and a compound carries its elements' errors in proportion.", "The formation energy is relative to fcc Sr (ferromagnetic in r²SCAN+rVV10, unlike the real metal; the moments lower that metal by about 8 meV per Sr atom), fcc Au and solid Br₂.", "Our list of phases has no other structure of this formula, so none was compared."], "caution": "Some of these results are doubtful; see the notes after them.", "values": {"formation_energy_eV_per_atom": -0.769, "energy_above_hull_meV_per_atom": 17, "cohesive_energy_eV_per_atom": 2.72, "band_gap_eV": 0.87, "gap_is_direct": false, "least_direct_gap_eV": 0.98, "density_g_per_cm3": 5.45, "volume_Å3_per_atom": 31.03, "magnetic_order": "none", "formation_energy_with_spin_orbit_eV_per_atom": -0.77, "band_gap_with_spin_orbit_eV": 0.78, "least_direct_gap_with_spin_orbit_eV": 0.97, "dimensions_of_bonding": 3, "is_polar": false, "nearest_neighbours_Å": {"Au–Br": 2.46, "Sr–Br": 3.16}, "neighbours": {"Sr": "8 Br at 3.16 Å", "Au": "4 Br at 2.46 Å [AuBr₄ square]", "Br": "1 Au at 2.46 Å and 1 Sr at 3.16 Å"}, "lowest_mixture_of_other_formulas": [{"formula": "AuBr3", "space_group": "P2_1/c", "share_of_atoms": 0.727, "formation_energy_eV_per_atom": -0.172, "structure_is_from": "the Materials Project"}, {"formula": "SrBr2", "space_group": "P4/n", "share_of_atoms": 0.273, "formation_energy_eV_per_atom": -2.424, "structure_is_from": "the Materials Project"}], "energy_above_that_mixture_meV_per_atom": 17}, "structure": {"cell": {"a": 7.276, "c": 12.896}, "sites": [["Sr", "2a", 0, 0, 0], ["Au", "4d", 0, 0.5, 0.25], ["Br", "16k", 0.1645, 0.3195, 0.6184]], "relaxed_in": "r²SCAN+rVV10", "before_relaxation": {"source": "a calculated one from the Alexandria database", "space_group": "I422", "cell": {"a": 7.487, "c": 13.172}, "sites": [["Sr", "2a", 0, 0, 0], ["Au", "4d", 0, 0.5, 0.25], ["Br", "16k", 0.1645, 0.3253, 0.6192]]}}, "notes_on_the_results": {"notes": ["Through its 8 Br, Sr shares corners with 8 Au. Through its 4 Br, Au shares corners with 4 Sr.", "No moments survive from a start with parallel spins.", "The band gap is indirect, from a point near k = (0.17, 0.17, 1) to the zone-boundary point k = (0.5, 0.5, 0). The least direct gap lies at the zone-boundary point k = (0.5, 0.5, 0). Here k is in the reciprocal axes of the conventional cell.", "In our tests on compounds of Rh, Ir, Pd, Pt or Au with oxygen or a halogen, so narrow a gap in r²SCAN+rVV10 was typically 45 to 65% narrower than HSE06's, which may itself be too wide."], "on_the_method": {"known_error": "On compounds with a large volume per atom in our tests, it missed measured formation enthalpies by 0.06 eV per atom and volumes by 1.7% on average. Its competing phases and elements may have used any of our builds. Put on one zero, their energies agreed within 0.13 meV per atom in nine of ten, but about one magnetic run in fifty ended in another state."}}, "run_times": {"relaxation_and_ground_state": ["The learned potential PET-MAD, first guess at the structure, which DFT may not use (11 atoms): 10 s on 4 vCPUs (AMD EPYC).", "r²SCAN+rVV10 single point, 4 runs (11 atoms): from 14 s (32 k-points) to 26 s (128 k-points) on 4 vCPUs (Intel Xeon), summing to 83 s.", "r²SCAN+rVV10 relaxation (11 atoms, 3×3×3 k-mesh, 5 steps): 23 s on 4 vCPUs (Intel Xeon).", "r²SCAN+rVV10 relaxation (11 atoms, 75 k-points, 4 steps): 9 s on 16 vCPUs (Intel Xeon).", "r²SCAN+rVV10 single point with band energies (11 atoms, 75 k-points, bands at 63 k-points): 10 s on 16 vCPUs (Intel Xeon).", "r²SCAN+rVV10 single point with band energies (11 atoms, 75 k-points, bands at 28 k-points): 31 s on 4 vCPUs (Intel Xeon).", "r²SCAN+rVV10+SOC single point with band energies (11 atoms, 32 k-points, bands at 9 k-points): 18 s on 16 vCPUs (Intel Xeon).", "Together these used 20 vCPU-minutes."]}}